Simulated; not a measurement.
{"formula": "SrCaTe2", "space_group": "R-3m", "property": "electronic permittivity and Born charges", "method": {"name": "HSE06 perturbation theory, with the ions held, on the structure from r²SCAN+rVV10", "program": "dft", "known_error": "In our tests of HSE06 on 19 crystals without moments, the electronic permittivity was typically 2% from the measured one, and at worst 35% too low."}, "notes": ["The indices and the reflectance, at normal incidence, hold well below the gap and above the vibrations, and the polarisability is by Clausius and Mossotti's relation. A single permittivity is a mean over directions, and the single index and the reflectance follow from the mean electronic permittivity. The principal indices are listed lowest first, and the birefringence is their spread.", "Tensors have x along a and y in the plane of a and b, and a Born tensor is that of the atom at its site's listed position, with a row for each direction of the field.", "The structure's stability wasn't tested in HSE06.", "The values leave out spin–orbit coupling.", "The remaining notes are on the crystal's structure and ground state.", "The gap in r²SCAN+rVV10 is typically 20 to 30% too narrow, by our tests.", "With spin–orbit coupling a gap in r²SCAN+rVV10 is usually too narrow, so it needn't be nearer the real one than the gap without."], "structure": {"cell": {"a": 4.599, "c": 22.555}, "sites": [["Sr", "3a", 0, 0, 0], ["Ca", "3b", 0, 0, 0.5], ["Te", "6c", 0, 0, 0.2458]], "relaxed_in": "r²SCAN+rVV10", "starting_structure": "a calculated one from the Alexandria database"}, "values": {"electronic_permittivity": 5.57, "refractive_index": 2.36, "principal_refractive_indices": [2.358, 2.358, 2.362], "birefringence": 0.004, "reflectance_below_the_gap": 0.164, "electronic_polarisability_Å3_per_formula_unit": 19.8, "electronic_permittivity_tensor": [[5.56, 0, 0], [0, 5.56, 0], [0, 0, 5.58]], "born_charges_e": [{"site": "Sr", "mean": 2.37, "tensor": [[2.31, 0, 0], [0, 2.31, 0], [0, 0, 2.49]]}, {"site": "Ca", "mean": 2.32, "tensor": [[2.38, 0, 0], [0, 2.38, 0], [0, 0, 2.2]]}, {"site": "Te", "mean": -2.35}]}, "ground_state": {"method": "r²SCAN+rVV10", "program": "dft", "energy_above_hull_meV_per_atom": 6, "magnetic_order": "none"}, "run_times": {"this_property": ["HSE06 single point (4 atoms, 32 k-points): 6 s on 16 vCPUs (AMD EPYC).", "HSE06 DFPT permittivity and Born charges with their ground state (4 atoms, 32 k-points, 144-point k-mesh for the field's response in a reduced basis, 600-point k-mesh for the sum of the electric susceptibility, 3×3×3 k-mesh for the exact exchange in that response): 7.2 min on 16 vCPUs (AMD EPYC).", "Together these used 2.0 vCPU-hours."]}}